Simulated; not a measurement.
{"step": "Rh(acac)(cod)* → Rh(cyclo[CH2CH2CHCHCH2CHCHCH])(acac)* + H*", "covered_by": "acac*, 2 in the cell, or 1.1 a nm²", "abbreviations": {"acac": "acetylacetonate, C5H7O2", "cod": "1,5-cyclooctadiene, C8H12"}, "face": "Rh(211)", "about": "Part of a network of reactions for the thermal atomic layer deposition of Rh on itself. The slab was cut from the crystal at rev-vdW-DF2's lattice (a = 3.811 Å), and is 8.4 Å thick, with its lowest 50% of atoms held. It has (111) terraces three atoms wide, between (100) steps. In rev-vdW-DF2's tests of this slab with Cl, CO and an adatom, a finer k-mesh than the energies' moved an energy of adsorption by up to 0.02 eV (1.3%), a wider cell (where the site was the same) by 0.006 eV (0.4%), and more held layers by 0.03 eV (1.7%), where the percentages are of those energies' mean size. The clean slab has no moment in rev-vdW-DF2, but r²SCAN+rVV10 has a magnetic state that is 2 meV an atom lower, which isn't used.", "method": "Plane-wave PAW DFT in our DFT code. rev-vdW-DF2 made the structures and vibrations, from starts that learned potentials proposed, and r²SCAN+rVV10, optB88-vdW and RPBE are single points on those structures. optB88-vdW is close kin to rev-vdW-DF2, so their agreement shows little. RPBE has no dispersion, so it binds large fragments too weakly, to the slab and to each other. A star marks what is adsorbed. Energies are electronic, with no zero-point energy unless they say so. PET-MAD ran with D3 dispersion. The slab is Rh120, with its lowest 60 atoms held, in a cell of 1.78 nm² by 27.5 Å, with a dipole correction. Its k-mesh is 2×2 shifted for structures and 2×2 shifted for energies, which are extrapolated from a Gaussian smearing of 0.2 eV. Each energy had a search for lower electronic states. rev-vdW-DF2's also tested for a magnet, and the other methods have spin only where it found one. In a bond or a structure the slab's atoms are marked (s) and the layer's (l), and z is from the slab's highest atom under the layer alone. Atoms count as bonded within 1.22 times the sum of their covalent radii plus 0.1 Å, and hollows of different stacking aren't told apart. Wavenumbers are with the slab held still, so by the reduced mass the stretch of a bond to one of its atoms is too low, by up to about half where that atom is much the lighter. The layer is held still too, so the stretch of a heavy atom's bond to one of its light atoms can be several times too low. The layer's copies are spectators, and whatever the equation names is added to them. Every structure has that same count, which stay whole on the slab but are arranged anew, and its energy is taken against the layer alone, as its own search arranged it, which needn't be the lowest way. What is added can squeeze the spectators into the rest of a small cell, which can cost more than on a wide face at this coverage. Only a metal atom that is added, bare or in a complex, may bond to spectators, and not if one of its ligands is their like. Any other bond to one counts as another species, and so as another step. Whether such a layer would form, or last at a process's temperature, isn't tested here. Each reactant and product is at its lowest found, in a cell of its own with the whole layer. But Rh(acac)(cod)* was sought by landing the free molecule, so a lower form may lie behind a barrier. A path may pass through such a form, and the values still count from the given one.", "the_layer_alone_in_rev-vdW-DF2": {"copies_by_their_bonds": {"C to 1 Rh (×2); O to 1 Rh (×2)": 2}}, "search": "The learned potential PET-MAD began 18 scans and 40 guesses with the bonds half made, tried tops in 64 further arrangements of the spectators, and refined the lowest. A further search put DFT's top on the clean face among the spectators. Another search began from a low pose of Rh(acac)(cod)* that DFT had relaxed. DFT tried only the lowest few paths, and a lower one may exist. Moves between sites, of the spectators too, are taken to be faster than the step.", "known_errors": ["Against 15 barriers of small molecules on Ru, Rh, Ir and NiAl, derived from measurements (three are those of functionals that match molecular beams, one of them RPBE), the mean absolute error was 0.41 eV (46% of the mean size) in rev-vdW-DF2, 0.50 (55%) in r²SCAN+rVV10, 0.35 (39%) in optB88-vdW and 0.16 (18%) in RPBE. On average rev-vdW-DF2 put the 7 from the gas 0.56 eV (77%) too low, the 5 splittings on the surface 0.29 eV (31%) too low and the 3 recombinations 0.28 eV (22%) too high. In rev-vdW-DF2, 29 differences between them of over 0.2 eV (0.87 on average) were 58% off, and 86% had the right sign. So rev-vdW-DF2 missed our pass mark (0.2 eV and 25%, with differences under 50% off and 85% right in sign). RPBE met it. Trends between faces are barely tested. No measured case had a halogen, a precursor or a large ligand, or was on Mo or a silicide.", "In all 26 whole reactions that were checked against tabulated enthalpies (of metal halides, carbonyls and RuO₄), all four methods put the way from the gaseous precursor to the film too far uphill, by a mean 1.6 to 1.9 eV a molecule (47% to 57% of the mean size). Their spread doesn't show this error, and how it's shared among the steps is unknown.", "That check is of clean faces. Among spectators only two values were checked, water's binding among O on Ru and CO's barrier to burning among O on Rh (with 0.44 of a layer, against the measured 0.5), and the mean absolute error was 0.18 eV (20% of the mean size) in rev-vdW-DF2, 0.33 (37%) in r²SCAN+rVV10, 0.18 (21%) in optB88-vdW and 0.27 (30%) in RPBE. These are too few for a pass.", "A lower arrangement may exist. A fragment that is no step's reactant has seldom had such a start.", "Of 161 random states and tops on covered faces, a search twice as long from another seed found one lower by over 0.1 eV for 29 (18%), by 1.12 eV at most, and only a higher one for 25. It found one for 1 of the 2 that had none.", "In 14 random cases with no spin in the narrower cells, VASP's r²SCAN+rVV10 gave the saddles' heights over their two ends within 0.008 eV of this program's on average (1.0% of their mean size), and 0.04 eV at worst."], "outcome": "The top is a saddle that was converged on DFT's forces, with a negative curvature along its mode. DFT relaxations from its two sides gave the structures before and after it. Those could stop at 0.05 eV/Å, so either may be a shelf and no true minimum.", "top_above_the_reactants_eV": {"covered": {"rev-vdW-DF2": 0.5, "r²SCAN+rVV10": 0.46, "optB88-vdW": 0.6, "RPBE": 0.63, "range": "0.17 eV, 31% of their mean size (0.14 eV without RPBE)"}, "clean": {"rev-vdW-DF2": 0.4, "r²SCAN+rVV10": 0.38, "optB88-vdW": 0.51, "RPBE": 0.5}}, "top_above_the_free_molecule_eV": {"covered": {"rev-vdW-DF2": -2.99, "r²SCAN+rVV10": -3.74, "optB88-vdW": -2.97, "RPBE": 0.97, "range": "4.71 eV, 177% of their mean size (0.77 eV without RPBE)", "signs": "differ, but only by RPBE's"}, "clean": {"rev-vdW-DF2": -3.11, "r²SCAN+rVV10": -3.87, "optB88-vdW": -2.95, "RPBE": 0.34}}, "rise_of_the_top_from_the_clean_face_eV": {"rev-vdW-DF2": 0.12, "r²SCAN+rVV10": 0.13, "optB88-vdW": -0.02, "RPBE": 0.62, "range": "0.64 eV, 288% of their mean size (0.15 eV without RPBE)", "signs": "too near zero to tell"}, "entrance": "PET-MAD pressed the molecule through the layer onto the slab and lifted it off in several ways, and DFT relaxed only the highest point of the lowest one or two, with the height of its centre held and springs that keep its bonds from stretching far, which can raise it. A point whose layer then moved by over 0.8 Å is passed over, so the easiest way in may be lower. It lay 4.2 Å from the slab, and at -0.28 eV against the free molecule in rev-vdW-DF2. So no clear barrier over the gas was seen, but the potential may hide one further in. The layer moved by up to 0.3 Å in that relaxation, so a point further in may lie higher.", "rates": {"about": "By transition-state theory, at kT/h over the highest in free energy of the top and the two sides, with no tunnelling, diffusion or count of equivalent paths. Where two fragments meet, a constant is per site, and is to be multiplied by both coverages. The adsorbate's atoms vibrate harmonically on a rigid slab, with imaginary modes and those under 50 cm⁻¹ raised to that, which understates the entropy of what is loosely bound. They leave out the layer's own vibrations and the entropy of its arrangements. The products apart have no energy here, so no rise to them is counted.", "°C": [200, 300, 400], "forward": {"rev-vdW-DF2_zero_point_change_to_the_top_eV": -0.13, "rev-vdW-DF2_prefactor_over_the_top_at_300_°C_per_s": "5.6e+12", "log10_rate_constant_per_s": {"rev-vdW-DF2": [8.8, 9.6, 10.1], "r²SCAN+rVV10": [9.3, 9.9, 10.4], "optB88-vdW": [7.7, 8.7, 9.3], "RPBE": [7.4, 8.4, 9.1], "range": [1.9, 1.5, 1.3], "range_without_RPBE": [1.6, 1.2, 1.1]}}, "from_the_gas": {"about": "Of an ideal gas that is trapped at every collision, and then either leaves or takes this step, on 15 sites a nm². It assumes a free way to where the path begins, which may be a ready hole in the layer, so the real chance may be orders of magnitude lower.", "collisions_per_site_and_s_at_10_Pa": [4600.0, 4200.0, 3800.0], "log10_chance_per_collision_if_the_way_in_is_free": {"rev-vdW-DF2": [0.0, 0.0, 0.0], "r²SCAN+rVV10": [0.0, 0.0, 0.0], "optB88-vdW": [0.0, 0.0, 0.0], "RPBE": [-14.9, -13.4, -12.3], "range": [14.9, 13.4, 12.3], "range_without_RPBE": [0.0, 0.0, 0.0]}}}, "in_rev-vdW-DF2": {"apart": {"Rh(acac)(cod)*": "Rh to 5 Rh; O to 1 Rh (×2); C to 1 Rh (×2); C to 2 Rh; H to 1 Rh"}, "along_the_path": {"before": {"eV_against_the_top_on_the_structures_mesh": -0.5, "parting_C20–H22_Å": 1.1, "bonded": "Rh to 5 Rh; O to 1 Rh (×2); C to 1 Rh (×4); H to 1 Rh"}, "top": {"eV_against_the_top_on_the_structures_mesh": 0.0, "parting_C20–H22_Å": 1.45, "bonded": "Rh to 5 Rh; C to 1 Rh (×6); O to 1 Rh (×2); H to 1 Rh"}, "after": {"eV_against_the_top_on_the_structures_mesh": -0.56, "parting_C20–H22_Å": 2.4, "bonded": "Rh to 5 Rh; C to 1 Rh (×5); O to 1 Rh (×2); H to 3 Rh"}}, "at_the_top": {"bonds_to_the_slab_Å": {"Rh1–Rh(s)": [2.62, 2.72, 2.78, 2.9, 2.96], "C6–Rh(s)": [2.53], "O7–Rh(s)": [2.24], "C8–Rh(s)": [2.17], "C10–Rh(s)": [2.53], "O15–Rh(s)": [2.02], "C18–Rh(s)": [2.11], "C20–Rh(s)": [2.23], "H22–Rh(s)": [1.7], "C26–Rh(s)": [2.43]}, "own_bonds_Å": {"C2–C6": 1.51, "Rh1–O7": 2.23, "C6–O7": 1.32, "C6–C8": 1.44, "C8–C10": 1.44, "C10–C11": 1.51, "C10–O15": 1.31, "Rh1–C16": 2.1, "C16–C18": 1.48, "C18–C20": 1.46, "C20–C23": 1.52, "Rh1–C26": 2.22, "C23–C26": 1.52, "Rh1–C28": 2.13, "C26–C28": 1.42, "C28–C30": 1.51, "C16–C33": 1.54, "C30–C33": 1.55}, "bader_charge_e": -0.35, "bader_charges_e": {"Rh1": 0.39, "C2": -0.01, "C6": 0.66, "O7": -1.06, "C8": -0.12, "C10": 0.68, "C11": 0.01, "O15": -1.03, "C16": -0.05, "C18": -0.1, "C20": -0.07, "C23": 0.06, "C26": -0.13, "C28": -0.06, "C30": 0.05, "C33": 0.04}, "work_function_eV": {"the_layer_alone": 4.69, "with_it": 3.96}, "wavenumbers_cm-1": "793i 59 67 69 77 90 105 113 128 133 147 164 170 174 209 235 248 251 284 306 315 322 345 379 389 401 407 446 464 468 498 502 547 572 598 606 675 703 760 798 825 839 844 847 859 871 888 934 960 960 967 985 995 996 1001 1006 1047 1082 1097 1113 1143 1146 1159 1192 1199 1210 1261 1264 1281 1298 1300 1306 1311 1333 1337 1344 1353 1405 1407 1410 1418 1419 1429 1430 1444 1446 1662 2642 2654 2889 2896 2908 2910 2928 2934 2952 2962 2967 2969 2990 2990 3017 3054 3072 3080", "to_the_nearest_spectators_Å": ["H3–O(l) 2.14", "H27–O(l) 2.72"], "structure_Å": "Rh1 0.00 0.00 1.03; C2 2.66 -1.93 2.25; H3 3.52 -2.61 2.25; H4 2.25 -1.91 3.27; H5 1.87 -2.32 1.57; C6 3.07 -0.53 1.87; O7 2.15 0.34 1.51; C8 4.43 -0.17 2.14; H9 5.05 -0.97 2.56; C10 5.05 1.13 2.07; C11 6.51 1.25 2.43; H12 6.59 1.69 3.43; H13 7.01 1.92 1.71; H14 7.02 0.28 2.41; O15 4.37 2.24 1.97; C16 -0.38 1.70 2.20; H17 0.33 2.43 1.78; C18 -1.77 2.07 1.84; H19 -1.97 3.17 1.80; C20 -2.92 1.22 2.16; H21 -3.81 1.76 2.49; H22 -3.65 0.82 0.97; C23 -2.70 -0.11 2.85; H24 -2.52 0.07 3.93; H25 -3.63 -0.69 2.78; C26 -1.56 -0.96 2.28; H27 -1.91 -1.97 1.95; C28 -0.28 -1.00 2.89; H29 0.21 -1.98 2.86; C30 0.14 -0.08 4.01; H31 -0.38 -0.38 4.94; H32 1.21 -0.24 4.20; C33 -0.12 1.41 3.69; H34 0.76 1.99 4.00; H35 -0.97 1.79 4.29; Rh(s) -0.09 1.52 -1.44; Rh(s) 0.47 -1.16 -1.45; Rh(s) 2.32 0.64 -0.70; Rh(s) -2.27 1.11 0.02; Rh(s) -1.77 -1.59 -0.05; Rh(s) 4.74 -0.28 -0.01; Rh(s) 4.23 2.41 -0.05; O(l) 5.55 -3.26 2.07; O(l) -1.03 -4.55 1.93"}}, "notes": ["In RPBE the reactant lies above the free molecule at this structure, so barriers and rates from that state mean little there."], "run_times": ["a search for a fragment's layers with the learned potential PET-MAD (260 atoms): 11,988 s on 16 vCPUs (AMD EPYC).", "anneals by molecular dynamics, and relaxations with a learned potential, and not DFT (148 atoms): 128 s on one shared H100.", "relaxations with a learned potential, and not DFT (148 atoms): 3 s on one shared H100.", "rev-vdW-DF2 relaxation of a slab in our DFT code, 4 runs (148 atoms): 413 to 619 s each on 16 vCPUs (AMD EPYC).", "rev-vdW-DF2 single point on a slab in our DFT code, with a search for lower electronic states, 3 runs (148 to 183 atoms): 116 to 1,507 s each on 16 vCPUs (AMD EPYC, Intel Xeon).", "a search for a fragment's poses with the learned potential PET-MAD (155 atoms): 2,779 s on 16 vCPUs (AMD EPYC).", "a search for a step's saddles with the learned potential PET-MAD, 4 runs (155 to 183 atoms): 1,090 to 2,670 s each on 16 vCPUs (AMD EPYC, Intel Xeon).", "a search for a fragment's poses among spectators with the learned potential PET-MAD (183 atoms): 2,738 s on 16 vCPUs (AMD EPYC).", "rev-vdW-DF2 search for a saddle and its ends in our DFT code, with the learned potential PET-MAD choosing the steps, 2 runs (183 atoms): 3,976 to 5,907 s each on 16 vCPUs (AMD EPYC, Intel Xeon).", "r²SCAN+rVV10 single point on a slab in our DFT code, with a search for lower electronic states, 2 runs (148 to 183 atoms): 291 to 510 s each on 16 vCPUs (AMD EPYC, Intel Xeon).", "optB88-vdW single point on a slab in our DFT code, with a search for lower electronic states, 2 runs (148 to 183 atoms): 97 to 180 s each on 16 vCPUs (AMD EPYC, Intel Xeon).", "RPBE single point on a slab in our DFT code, with a search for lower electronic states, 2 runs (148 to 183 atoms): 86 to 139 s each on 16 vCPUs (AMD EPYC, Intel Xeon).", "rev-vdW-DF2 force constants of an adsorbate by finite differences in our DFT code, 6 runs (183 atoms): 1,781 to 5,863 s each on 16 vCPUs (AMD EPYC, Intel Xeon)."]}